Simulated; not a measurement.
{"material": "LaAuAl", "space_group": "Pnma (62)", "method": "Plane-wave PAW DFT in our DFT code, on a perfect, fully ordered crystal, which may really be disordered, or stable only at another pressure or temperature. The main method, r²SCAN, relaxed it at 0 K within its space group, and searched its primitive cell for a lower electronic or magnetic state. Its Fermi surface is in r²SCAN, PBEsol, LAK (the meta-GGA of Lebeda, Aschebrock and Kümmel), HSE06 and r²SCAN with spin–orbit coupling, all from that structure and any moments, with no further search. Spin–orbit coupling is left out unless it's named. The interpolated bands were cut into sheets at a row of energies, for a thermal mean at 295 K, and Chambers's formula was summed over the electrons' semiclassical orbits on them, without magnetic breakdown. Except in any section on phonons, the scattering isn't calculated. Every state is assumed to have either the same mean free path λ or the same relaxation time, whose size then cancels from the weak-field Hall coefficient. In r²SCAN, PBEsol, LAK, HSE06 and r²SCAN with spin–orbit coupling the sheets are the program's coarser ones, since the run with the usual ones failed. The Hall tensors for assumed scattering in r²SCAN, PBEsol, LAK, HSE06 and r²SCAN with spin–orbit coupling, at 295 K, and any bands' parts of them, come instead from further runs, in which our own code summed the weak-field limit of Chambers's formula over the sheets' triangles, with no orbits. Those sheets were cut at the usual accuracy, though in PBEsol without the program's optional refinement.", "definitions": "The Hall tensor R is that of E = (R B) × J, and is negative for electrons. Its mean is a third of its trace. The Hall density is 1/|eR|, from that mean, and counts the carriers only for a single round pocket. ρλ is the resistivity times an equal path, and its mean is that of the mean conductivity. The Hall mobility is the size of the mean R over the mean resistivity, so in an anisotropic metal it mixes directions. It's left out where the anisotropy is extreme, or puts it above the mobility for every choice of axes. The ballistic conductance is per area of the named plane. x lies along a, y in the plane of a and b, and z at right angles to both.", "tests": "Our tests, as shares of a Hall tensor's largest component (or of 0.5e-10 m³/C, if that is more), for assumed scattering: in the main method, finer meshes and sheets moved about 4,000 metals' tensors at 0 K by a median 0.3%, about one in 100 by over 10%, and the worst by 56%. Our own sum over the triangles stands in for the orbits where the usual sheets failed, where ρλ differs over tenfold between directions, or where the tensors at 0 and 295 K lie very far apart. In PBEsol, VASP with BoltzTraP2 repeated 131 cells of up to 8 atoms within a median 2.5% for equal paths and 5% for equal times, though a tenth were over about 20% off, and the worst 73%. The finer settings moved the mean transverse magnetoresistance at 100 T nm by a median 0.3% of itself and up to 20%, where it's over 0.001%. HSE06's k-mesh is twice as coarse as the others', and neither it nor the phonons' meshes were tested.", "lab_check": "Our Hall coefficients missed their lab check, which was fixed beforehand for equal paths. In 15 nonmagnetic compounds at room temperature, two of them silicides and none an aluminide, the main method's differed from the measured ones by a median 59%, with one sign wrong, and 5 of 14 elements' signs were wrong too. For equal times the compounds' differed by 57%, with no sign wrong. With the phonons' own scattering they differed by 39%, with no sign wrong, in the 14 that gave a value. Most of the measurements are of films or were read off figures, and three doubtful ones were left out. Other studies of three of our worst misses, which we looked for only afterwards, differ from those used by up to tenfold and lie nearer to ours, so these figures may overstate our errors up to twofold.", "series": ["Crystals in Pnma with 4 Al, 4 Au and 4 X in the primitive cell: Hall coefficients"], "doubts": ["Some of these results are doubtful; see the notes after them."], "with_the_phonons'_scattering": "Its phonons weren't calculated, so its stability is unchecked too.", "Hall_coefficient_at_295_K_for_assumed_scattering_1e-10_m3_C": {"r²SCAN": {"equal_mean_free_paths": {"field along a": 1.11, "field along b": -0.868, "field along c": 2.75, "mean": 0.996}, "equal_relaxation_times": {"field along a": 3.64, "field along b": -3.16, "field along c": 2.07, "mean": 0.849}}, "PBEsol": {"equal_mean_free_paths": {"field along a": 0.853, "field along b": -1.93, "field along c": 2.21, "mean": 0.375}, "equal_relaxation_times": {"field along a": 3.04, "field along b": -3.32, "field along c": 2.43, "mean": 0.716}}, "LAK": {"equal_mean_free_paths": {"field along a": 1.2, "field along b": -0.975, "field along c": 2.85, "mean": 1.02}, "equal_relaxation_times": {"field along a": 4.01, "field along b": -3.56, "field along c": 1.86, "mean": 0.771}}, "HSE06": {"equal_mean_free_paths": {"field along a": 2.17, "field along b": -1.33, "field along c": 2.48, "mean": 1.11}, "equal_relaxation_times": {"field along a": 4.52, "field along b": -3.52, "field along c": 2.04, "mean": 1.01}}, "r²SCAN with spin–orbit coupling": {"equal_mean_free_paths": {"field along a": 1.79, "field along b": -0.254, "field along c": 3.57, "mean": 1.7}, "equal_relaxation_times": {"field along a": 5.87, "field along b": -3.3, "field along c": 3.77, "mean": 2.11}}}, "its_mean_for_equal_paths": {"sign": "All 5 methods with a value have it positive, though they share that assumption.", "range_across_methods_1e-10_m3_C": 1.32, "as_percent_of_their_mean_size": 130.0}, "from_that_mean": {"r²SCAN": {"sign": "as of holes", "Hall_density_1e22_per_cm3": 6.27, "Hall_density_per_atom": 1.45, "Hall_mobility_for_each_nm_of_path_cm2_V_s": 0.548}, "PBEsol": {"sign": "as of holes", "Hall_density_1e22_per_cm3": 16.6, "Hall_density_per_atom": 3.85, "Hall_mobility_for_each_nm_of_path_cm2_V_s": 0.209}, "LAK": {"sign": "as of holes", "Hall_density_1e22_per_cm3": 6.1, "Hall_density_per_atom": 1.41, "Hall_mobility_for_each_nm_of_path_cm2_V_s": 0.566}, "HSE06": {"sign": "as of holes", "Hall_density_1e22_per_cm3": 5.65, "Hall_density_per_atom": 1.31, "Hall_mobility_for_each_nm_of_path_cm2_V_s": 0.598}, "r²SCAN with spin–orbit coupling": {"sign": "as of holes", "Hall_density_1e22_per_cm3": 3.67, "Hall_density_per_atom": 0.849, "Hall_mobility_for_each_nm_of_path_cm2_V_s": 0.811}}, "by_band_in_r²SCAN_for_equal_paths": {"about": "The bands near the Fermi level, upwards in energy, but for those with next to no part. Two that a screw axis sticks together on a face of the zone count as one.", "bands": [{"percent_of_the_conductivity": 0.8, "part_of_the_mean_Hall_coefficient_1e-10_m3_C": 0.343}, {"percent_of_the_conductivity": 45.8, "part_of_the_mean_Hall_coefficient_1e-10_m3_C": 3.74}, {"percent_of_the_conductivity": 53.4, "part_of_the_mean_Hall_coefficient_1e-10_m3_C": -3.08}]}, "magnetoresistance": {"about": "The rise of the resistivity in a field, in % and to no finer than 0.001, for equal paths. It depends only on the field times the path. A mean is over fields and currents along x, y and z. These values have no lab check.", "transverse_mean": {"r²SCAN": {"100 T nm": 3.1, "1000 T nm": 66.0}, "PBEsol": {"100 T nm": 3.1, "1000 T nm": 67.0}, "LAK": {"100 T nm": 3.1, "1000 T nm": 67.0}, "HSE06": {"100 T nm": 2.9, "1000 T nm": 65.0}, "r²SCAN with spin–orbit coupling": {"100 T nm": 3.8, "1000 T nm": 89.0}}, "longitudinal_mean": {"r²SCAN": {"100 T nm": 1.4, "1000 T nm": 29.0}, "PBEsol": {"100 T nm": 1.4, "1000 T nm": 29.0}, "LAK": {"100 T nm": 1.4, "1000 T nm": 28.0}, "HSE06": {"100 T nm": 1.4, "1000 T nm": 29.0}, "r²SCAN with spin–orbit coupling": {"100 T nm": 1.2, "1000 T nm": 20.0}}, "in_r²SCAN_at_100_T_nm": {"field along x": {"current along x": 1.2, "current along y": 2.1, "current along z": 4.2}, "field along y": {"current along x": 3.5, "current along y": 1.2, "current along z": 3.7}, "field along z": {"current along x": 3.2, "current along y": 2.1, "current along z": 1.8}}}, "Fermi_surface": {"r²SCAN": {"rho_lambda_1e-16_ohm_m2": {"along a": 16.8, "along b": 17.2, "along c": 21.0, "mean": 18.2}, "mean_speed_1e5_m_s": 3.58, "ballistic_conductance_1e15_S_m2": {"(001)": 0.365, "(100)": 0.426, "(010)": 0.433, "(110)": 0.428, "(101)": 0.413, "(011)": 0.412, "(111)": 0.417}}, "PBEsol": {"rho_lambda_1e-16_ohm_m2": {"along a": 17.0, "along b": 16.8, "along c": 20.5, "mean": 18.0}, "mean_speed_1e5_m_s": 3.37, "ballistic_conductance_1e15_S_m2": {"(001)": 0.372, "(100)": 0.421, "(010)": 0.439, "(110)": 0.435, "(101)": 0.415, "(011)": 0.42, "(111)": 0.424}}, "LAK": {"rho_lambda_1e-16_ohm_m2": {"along a": 16.8, "along b": 17.0, "along c": 21.0, "mean": 18.1}, "mean_speed_1e5_m_s": 3.59, "ballistic_conductance_1e15_S_m2": {"(001)": 0.365, "(100)": 0.427, "(010)": 0.437, "(110)": 0.431, "(101)": 0.415, "(011)": 0.416, "(111)": 0.419}}, "HSE06": {"rho_lambda_1e-16_ohm_m2": {"along a": 17.4, "along b": 16.4, "along c": 22.9, "mean": 18.5}, "mean_speed_1e5_m_s": 4.09, "ballistic_conductance_1e15_S_m2": {"(001)": 0.344, "(100)": 0.415, "(010)": 0.444, "(110)": 0.432, "(101)": 0.395, "(011)": 0.417, "(111)": 0.417}}, "r²SCAN with spin–orbit coupling": {"rho_lambda_1e-16_ohm_m2": {"along a": 20.1, "along b": 19.0, "along c": 24.6, "mean": 21.0}, "mean_speed_1e5_m_s": 3.09, "ballistic_conductance_1e15_S_m2": {"(001)": 0.314, "(100)": 0.358, "(010)": 0.383, "(110)": 0.377, "(101)": 0.352, "(011)": 0.363, "(111)": 0.366}}}, "at_0_K": {"Hall_coefficient_1e-10_m3_C": {"r²SCAN": {"equal_mean_free_paths": {"field along a": -0.112, "field along b": 0.139, "field along c": 3.0, "mean": 1.01}, "equal_relaxation_times": {"field along a": 3.42, "field along b": -3.15, "field along c": 1.77, "mean": 0.679}}}, "largest_change_of_a_component_with_finer_meshes_and_sheets_in_r²SCAN": {"equal_mean_free_paths": {"1e-10_m3_C": 0.01, "percent_of_the_largest_component": 0.3}, "equal_relaxation_times": {"1e-10_m3_C": 0.005, "percent_of_the_largest_component": 0.1}}}, "copper_calculated_likewise": {"Hall_coefficient_at_295_K_1e-10_m3_C": {"with_the_phonons'_scattering": {"r²SCAN": -0.399, "PBEsol": -0.389, "RPBE": -0.477}, "equal_mean_free_paths": {"r²SCAN": -0.357, "PBEsol": -0.358, "LAK": -0.35, "HSE06": -0.375}, "equal_relaxation_times": {"r²SCAN": -0.452, "PBEsol": -0.453, "LAK": -0.444, "HSE06": -0.472}}, "transverse_magnetoresistance_at_100_T_nm_percent": {"r²SCAN": 0.027, "PBEsol": 0.027, "LAK": 0.027, "HSE06": 0.028}}, "structure_in_r²SCAN": {"conventional_cell": {"lengths_A": [7.7379, 4.671, 7.6884], "angles_deg": [90.0, 90.0, 90.0]}, "primitive_vectors_A": [[7.7379, 0.0, 0.0], [0.0, 4.671, 0.0], [0.0, 0.0, 7.6884]], "fractional_sites": [["La", 0.014, 0.25, 0.1901], ["La", 0.486, 0.75, 0.6901], ["La", 0.986, 0.75, 0.8099], ["La", 0.514, 0.25, 0.3099], ["Au", 0.3073, 0.25, 0.9082], ["Au", 0.1927, 0.75, 0.4082], ["Au", 0.6927, 0.75, 0.0918], ["Au", 0.8073, 0.25, 0.5918], ["Al", 0.171, 0.25, 0.5837], ["Al", 0.329, 0.75, 0.0837], ["Al", 0.829, 0.75, 0.4163], ["Al", 0.671, 0.25, 0.9163]]}, "notes_on_the_results": {"doubts": ["In HSE06 the program warned of a possible lower state, with a gap or unpaired spins, though true metals can get that warning too. None was searched for.", "In r²SCAN its bands' parts of the mean Hall coefficient for equal paths nearly cancel, so unequal scattering could change even its sign."]}, "run_times": ["r²SCAN relaxation of the crystal, with a search for lower electronic states, in our DFT code (12 atoms): 394 s on 32 vCPUs (Intel Xeon).", "r²SCAN Fermi sheets at 295 K, with their orbits in a magnetic field, in our DFT code, in which at least one calculation stopped for want of memory: 140 s on 16 vCPUs (AMD EPYC).", "r²SCAN Fermi sheets at 295 K, with their orbits in a magnetic field, in our DFT code (12 atoms): 181 s on 16 vCPUs (Intel Xeon).", "r²SCAN Fermi sheets at 0 K, with their orbits in a magnetic field, in our DFT code, 2 runs (12 atoms): 56 to 147 s each on 16 vCPUs (Intel Xeon).", "PBEsol Fermi sheets at 295 K, with their orbits in a magnetic field, in our DFT code, in which at least one calculation stopped for want of memory: 174 s on 16 vCPUs (AMD EPYC).", "PBEsol Fermi sheets at 295 K, with their orbits in a magnetic field, in our DFT code (12 atoms): 69 s on 16 vCPUs (AMD EPYC).", "LAK Fermi sheets at 295 K, with their orbits in a magnetic field, in our DFT code, in which at least one calculation stopped for want of memory: 353 s on 16 vCPUs (Intel Xeon).", "LAK Fermi sheets at 295 K, with their orbits in a magnetic field, in our DFT code (12 atoms): 71 s on 16 vCPUs (AMD EPYC).", "HSE06 Fermi sheets at 295 K, with their orbits in a magnetic field, in our DFT code, in which at least one calculation stopped for want of memory: 423 s on 16 vCPUs (Intel Xeon).", "HSE06 Fermi sheets at 295 K, with their orbits in a magnetic field, in our DFT code (12 atoms): 232 s on 16 vCPUs (Intel Xeon).", "r²SCAN with spin–orbit coupling Fermi sheets at 295 K, with their orbits in a magnetic field, in our DFT code, in which at least one calculation stopped for want of memory: 734 s on 16 vCPUs (Intel Xeon).", "r²SCAN with spin–orbit coupling Fermi sheets at 295 K, with their orbits in a magnetic field, in our DFT code (12 atoms): 176 s on 16 vCPUs (Intel Xeon).", "r²SCAN Fermi sheets at 295 K, for the sum over their triangles, in our DFT code (12 atoms): 1,124 s on 16 vCPUs (Intel Xeon).", "PBEsol Fermi sheets at 295 K, for the sum over their triangles, in our DFT code (12 atoms): 96 s on 16 vCPUs (AMD EPYC).", "LAK Fermi sheets at 295 K, for the sum over their triangles, in our DFT code, 2 runs (12 atoms): 68 to 1,117 s each on 16 vCPUs (AMD EPYC, Intel Xeon).", "HSE06 Fermi sheets at 295 K, for the sum over their triangles, in our DFT code, 2 runs (12 atoms): 161 to 717 s each on 16 vCPUs (AMD EPYC).", "r²SCAN with spin–orbit coupling Fermi sheets at 295 K, for the sum over their triangles, in our DFT code, 2 runs (12 atoms): 201 to 1,915 s each on 16 vCPUs (Intel Xeon)."]}